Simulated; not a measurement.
{"formula": "Ba3InS4Cl", "space_group": "I4/mcm", "property": "relaxed structure and ground state", "method": {"name": "revPBE+D3", "program": "dft", "in_general": "The crystal is relaxed with density functional theory in a plane-wave PAW code, using revPBE+D3, with spin. That is revPBE, a GGA functional, with the D3(BJ) correction for dispersion forces. DFT starts from a learned potential's guess (PET-MAD or PET-OMat) where that lies near the starting structure, and from the starting structure too where the guess goes far. A few collinear magnetic orders are tried wherever a moment survives, and the relaxation keeps the starting symmetry unless such an order lowers it. All this is at 0 K, for perfectly ordered crystals, without zero-point energy, spin–orbit coupling or a Hubbard U."}, "values": {"volume_Å3_per_atom": 27.49, "density_g_per_cm3": 4.63, "formation_energy_eV_per_atom": -1.926, "band_gap_eV": 2.87, "least_direct_gap_eV": 3.0, "magnetic_order": "none"}, "structure": {"cell": {"a": 8.292, "c": 14.392}, "sites": [["Ba", "4a", 0, 0, 0.25], ["Ba", "8h", 0.1526, 0.6526, 0], ["In", "4b", 0, 0.5, 0.25], ["S", "16l", 0.1616, 0.6616, 0.3575], ["Cl", "4c", 0, 0, 0]], "relaxed_in": "revPBE+D3", "starting_structure": "a measured one from the Crystallography Open Database", "before_relaxation": {"space_group": "I4/mcm", "cell": {"a": 8.361, "c": 14.381}, "sites": [["Ba", "4a", 0, 0, 0.25], ["Ba", "8h", 0.1543, 0.6543, 0], ["In", "4b", 0, 0.5, 0.25], ["S", "16l", 0.1579, 0.6579, 0.3578], ["Cl", "4c", 0, 0, 0]]}}, "measured": ["Measured at an unlisted temperature: a = 8.361 Å and c = 14.381 Å (Pan et al., Journal of Solid State Chemistry, 2014; COD 1562238). The relaxed volume is 1.6% smaller. In the measured cell, the relaxed fractional coordinates put every atom within 0.05 Å of its measured place."], "notes_on_the_results": {"notes": ["Relaxed Ba₃InS₄Cl: space group I4/mcm, 18 atoms in the primitive cell, 27.49 Å³ per atom, 4.63 g/cm³", "Neighbours: Ba1 has 8 S at 3.47 Å and 2 Cl at 3.60 Å. Ba2 has 6 S (2 at 2.99 and 4 at 3.32 Å) and 2 Cl at 3.15 Å. In has 4 S at 2.45 Å [InS₄ tetrahedron, angles 102 to 114°]. S has 1 In at 2.45 Å and 5 Ba (1 at 2.99, 2 at 3.32 and 2 at 3.47 Å). Cl has 6 Ba (4 at 3.15 and 2 at 3.60 Å). The shortest Ba–Ba distance is 3.58 Å.", "Formation energy: −1.926 eV per atom, from bcc Ba (space group Im-3m), fcc In (space group Fm-3m, not its usual form), orthorhombic S₈ (space group Fddd) and Cl₂ molecules.", "Magnetism: no moments survive from a start with parallel spins.", "Band gap (revPBE+D3): 2.87 eV, indirect, from Γ to the zone-boundary point k = (0, 0, 1). The least direct gap is 3.00 eV, at the zone-boundary point k = (0, 0, 1). Here k is in the reciprocal axes of the conventional cell."]}, "run_times": {"this_calculation": ["revPBE+D3 single point, 2 runs (18 atoms): 11 s (75 k-points) and 14 s (16 k-points, spin-polarised) on 4 vCPUs (AMD EPYC).", "revPBE+D3 relaxation (18 atoms, 16 k-points, 5 steps): 14 s on 4 vCPUs (AMD EPYC).", "revPBE+D3 single point with band energies, 3 runs (18 atoms, 3×3×3 k-mesh): from 14 s (bands at 6 k-points) to 22 s (bands at 38 k-points) on 4 vCPUs (AMD EPYC), summing to 54 s.", "s-dftd3, D3 dispersion energies at several volumes (18 atoms): 2 s on 4 vCPUs (AMD EPYC).", "Together these used 6.3 vCPU-minutes."]}}